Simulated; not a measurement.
{"formula": "CdZn4Se4S", "space_group": "Imm2", "property": "electronic permittivity and Born charges", "method": {"name": "HSE06 perturbation theory, with the ions held, on the structure from r²SCAN", "program": "dft", "known_error": "In our tests of HSE06 on 19 crystals without moments, the electronic permittivity was typically 2% from the measured one, and at worst 35% too low."}, "notes": ["Those differ slightly, which adds to the error of any difference between the runs, and can by itself fail a check.", "The indices and the reflectance, at normal incidence, hold well below the gap and above the vibrations, and the polarisability is by Clausius and Mossotti's relation. A single permittivity is a mean over directions, and the single index and the reflectance follow from the mean electronic permittivity. The principal indices are listed lowest first, and the birefringence is their spread.", "Tensors have x along a and y in the plane of a and b, and a Born tensor is that of the atom at its site's listed position, with a row for each direction of the field. An element's sites are numbered in the structure's order.", "The structure's stability wasn't tested in HSE06.", "The remaining notes are on the crystal's structure and ground state.", "The gap in r²SCAN is typically 20 to 30% too narrow, by our tests."], "caution": "Some of these results are doubtful; see the notes after them.", "values": {"electronic_permittivity": 5.88, "refractive_index": 2.43, "principal_refractive_indices": [2.422, 2.424, 2.43], "birefringence": 0.008, "reflectance_below_the_gap": 0.173, "electronic_polarisability_Å3_per_formula_unit": 34.3, "electronic_permittivity_tensor": [[5.88, 0, 0], [0, 5.87, 0], [0, 0, 5.91]], "born_charges_e": [{"site": "Cd", "mean": 2.2, "tensor": [[2.07, 0, 0], [0, 2.27, 0], [0, 0, 2.27]]}, {"site": "Zn1", "mean": 2.05, "tensor": [[2.07, 0, 0], [0, 1.98, -0.04], [0, 0.02, 2.1]]}, {"site": "Zn2", "mean": 2.07, "tensor": [[2.11, 0, 0], [0, 2.1, -0.04], [0, 0.02, 2.0]]}, {"site": "Se1", "mean": -2.03, "tensor": [[-2.08, 0, 0], [0, -1.99, 0.03], [0, 0.08, -2.03]]}, {"site": "Se2", "mean": -2.05, "tensor": [[-2.08, 0, 0], [0, -1.98, 0.01], [0, 0.07, -2.09]]}, {"site": "S", "mean": -2.29, "tensor": [[-2.12, 0, 0], [0, -2.5, 0], [0, 0, -2.23]]}]}, "structure": {"cell": {"a": 4.03, "b": 20.11, "c": 5.722}, "sites": [["Cd", "2a", 0, 0, 0], ["Zn", "4d", 0, 0.203, 0.0213], ["Zn", "4d", 0, 0.4007, 0.0198], ["Se", "4d", 0, 0.105, 0.2758], ["Se", "4d", 0, 0.3016, 0.2743], ["S", "2b", 0, 0.5, 0.2309]], "relaxed_in": "r²SCAN", "starting_structure": "a calculated one from the Materials Project"}, "ground_state": {"method": "r²SCAN", "program": "dft", "energy_above_hull_meV_per_atom": 13, "magnetic_order": "none"}, "notes_on_the_results": {"notes": ["The field's k-mesh was a little too coarse. So HSE06's response is corrected by two thirds of the change that r²SCAN shows from that mesh to a converged one, since HSE06's electronic permittivity changed by about that share in our tests. Uncorrected, the mean electronic permittivity is 5.87."]}, "run_times": {"this_property": ["HSE06 single point (10 atoms, 25 k-points): 16 s on 16 vCPUs (AMD EPYC).", "HSE06 DFPT permittivity and Born charges with their ground state (10 atoms, 25 k-points): 10 min on 16 vCPUs (AMD EPYC).", "HSE06 DFPT permittivity and Born charges with their ground state (10 atoms, 100 k-points): 22 min on 32 vCPUs (AMD EPYC).", "r²SCAN DFPT permittivity and Born charges with their ground state (10 atoms, 25 k-points): 2.2 min on 4 vCPUs (AMD EPYC).", "r²SCAN DFPT permittivity and Born charges with their ground state (10 atoms, 100 k-points): 2.8 min on 16 vCPUs (AMD EPYC).", "r²SCAN DFPT permittivity and Born charges with their ground state (10 atoms, 60 k-points, 405-point k-mesh for the density and further k-points of its own for the field's response): 77 s on 16 vCPUs (AMD EPYC).", "Together these used 16 vCPU-hours."]}}